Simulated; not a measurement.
{"formula": "Li8TaNb7O24", "space_group": "R3", "property": "Seebeck coefficient against doping and temperature", "of": {"carriers": "holes"}, "method": {"name": "Boltzmann equation at a constant relaxation time, on HSE06's bands with spin–orbit coupling, as our own script fitted them to its levels and r²SCAN's", "program": "The DFT code and BoltzTraP2 26.3.1"}, "notes": ["But for a few atoms, the crystal's cell is nearly 4 copies of a smaller one. The smaller cell's bands and phonon branches are folded into this one's zone, so a gap may be direct, or a state or mode lie at Γ, only by that folding.", "BoltzTraP2 interpolated the bands from 146 k-points that symmetry leaves distinct, and misses further points near the edges by about 3 meV.", "Each mass is that of one parabolic band with as many holes and the same conductivity or Seebeck coefficient.", "The values without an axis are for grains of all orientations side by side.", "While one sign of carrier conducts, the coefficient depends on how the relaxation time changes with energy, and not on its length. The second set of values has scattering in proportion to the density of states, which in doped crystals missed measurements by more, nearly always falling short, and sometimes had the wrong sign.", "Doping only moves the Fermi level in the static crystal's bands, which is crude at 10²¹ per cm³. Phonon drag and polarons are left out, and whether the crystal can be so doped or so heated isn't calculated.", "The remaining notes are on the crystal's structure and ground state.", "In a wide-gap oxide of Ti, V, Nb, Ta, Mo or W, the gap in r²SCAN is typically 0 to 15% below the measured edge of absorption, by our tests."], "caution": "Some of these results are doubtful; see the notes after them.", "values": {"net_doping_per_cm3": [1e+18, 1e+19, 1e+20, 1e+21], "seebeck_coefficient_microvolt_per_K": {"300 K": [702, 504, 311, 142], "600 K": [829, 631, 434, 245], "900 K": [897, 699, 501, 307]}, "seebeck_coefficient_with_scattering_by_density_of_states_microvolt_per_K": {"300 K": [601, 404, 213, 48], "600 K": [732, 534, 336, 149], "900 K": [810, 611, 414, 223]}, "seebeck_coefficient_by_axis_microvolt_per_K": {"a": {"300 K": [695, 497, 303, 131], "600 K": [818, 619, 422, 233], "900 K": [886, 687, 490, 296]}, "c": {"300 K": [739, 541, 349, 186], "600 K": [868, 670, 472, 281], "900 K": [926, 728, 530, 334]}}, "conductivity_over_relaxation_time_1e18_per_ohm_m_s": {"300 K": [0.0081, 0.08, 0.77, 5.8], "600 K": [0.004, 0.04, 0.39, 3.6], "900 K": [0.0029, 0.029, 0.29, 2.8]}, "conductivity_over_relaxation_time_by_axis_1e18_per_ohm_m_s": {"a": {"300 K": [0.01, 0.1, 0.96, 6.9], "600 K": [0.0046, 0.046, 0.45, 4.0], "900 K": [0.0032, 0.032, 0.32, 3.0]}, "c": {"300 K": [0.0041, 0.041, 0.4, 3.4], "600 K": [0.0028, 0.028, 0.28, 2.7], "900 K": [0.0024, 0.024, 0.24, 2.4]}}, "fermi_level_below_the_valence_band_top_eV": {"300 K": [-0.14, -0.08, -0.02, 0.05], "600 K": [-0.38, -0.26, -0.14, -0.01], "900 K": [-0.63, -0.45, -0.27, -0.09]}, "conductivity_mass_in_electron_masses": {"300 K": [3.5, 3.5, 3.6, 4.9], "600 K": [7.1, 7.1, 7.1, 7.9], "900 K": [9.6, 9.6, 9.7, 10]}, "seebeck_mass_in_electron_masses": {"300 K": [5.0, 5.1, 5.1, 5.7], "600 K": [6.7, 6.8, 6.8, 7.0], "900 K": [7.6, 7.6, 7.6, 7.7]}, "highest_power_factor_over_relaxation_time_1e10_W_per_m_K2_s": {"300 K": 12, "600 K": 21, "900 K": 26}, "doping_at_that_power_factor_per_cm3": {"300 K": 7e+20, "600 K": 1e+21, "900 K": 1e+21}, "seebeck_coefficient_at_that_power_factor_microvolt_per_K": {"300 K": 166, "600 K": 245, "900 K": 307}, "gap_of_these_bands_eV": 4.99}, "structure": {"cell": {"a": 10.274, "c": 13.874}, "sites": [["Li", "3a", 0, 0, 0], ["Li", "3a", 0, 0, 0.4978], ["Li", "9b", 0.0001, 0.4999, 0.4984], ["Li", "9b", 0.1666, 0.8326, 0.3323], ["Ta", "3a", 0, 0, 0.7836], ["Nb", "3a", 0, 0, 0.2802], ["Nb", "9b", 0.0021, 0.5017, 0.281], ["Nb", "9b", 0.1666, 0.8334, 0.1135], ["O", "9b", 0.0222, 0.1717, 0.2171], ["O", "9b", 0.022, 0.3508, 0.7168], ["O", "9b", 0.0225, 0.6721, 0.2174], ["O", "9b", 0.0237, 0.8515, 0.7173], ["O", "9b", 0.1494, 0.4777, 0.217], ["O", "9b", 0.1497, 0.6719, 0.7173], ["O", "9b", 0.1616, 0.0185, 0.8834], ["O", "9b", 0.1615, 0.1445, 0.3839]], "relaxed_in": "r²SCAN", "starting_structure": "an ordered model of a disordered alloy, made by putting other elements into a structure from the Materials Project or the Crystallography Open Database and relaxing it with the learned potential PET-OMat"}, "ground_state": {"method": "r²SCAN", "program": "dft", "energy_above_hull_meV_per_atom": 0, "magnetic_order": "none"}, "notes_on_the_results": {"notes": ["The bands are r²SCAN's, corrected by a fit to HSE06's own levels at 36 k-points. Near the edges the fit misses a point that is left out of it by about 3 meV, on average.", "The bands have a gap of 4.99 eV, against a gap of 3.96 eV in r²SCAN with spin–orbit coupling.", "Within 0.3 eV of their top, the valence bands have maxima at a point near k = (0, 0, 0.44) (2 valleys, with one spin), at Γ (one valley, with one spin, 0.01 eV lower), at a point near k = (0, 0, 0.5) (2 valleys, with one spin, 0.02 eV lower), at Γ (one valley, with one spin, 0.04 eV lower) and further off at other points. Here k is in the reciprocal axes of the conventional cell. Valleys with a barrier of under 15 meV between them count as one. Where the coupling parts the spins, a valley that is named for a point may lie beside it.", "The highest power factor is sought among the dopings of 10¹⁷ to 10²¹ per cm³ that give the coefficient the carriers' own sign, and leave the Fermi level within 0.5 eV of the gap. At 600 and 900 K it is still rising at one of those limits."], "on_the_method": {"known_error": "In our only tests with gaps over 1 eV in r²SCAN, on three oxides and TiCoSb, whose gaps reach 2.2 eV, it fell short of all 14 measured coefficients, typically by a third."}}, "run_times": {"this_property": ["r²SCAN+SOC single point with band energies, 7 runs (40 atoms, 3×3×3 k-mesh): from 19 s (bands at 3 k-points) to 93 s (bands at 41 k-points) on 16 vCPUs (AMD EPYC), summing to 6.7 min.", "Gaussian-process model of a hybrid's correction to the bands, 3 runs: 2 s each on 4 vCPUs (AMD EPYC), summing to 6 s.", "HSE06+SOC single point with band energies, 4 runs (40 atoms, 3×3×3 k-mesh, bands at 6 k-points, light settings): 15 to 22 min each on 8 vCPUs (AMD EPYC), summing to 75 min.", "HSE06+SOC single point with band energies (40 atoms, 3×3×3 k-mesh, bands at 6 k-points, light settings): 11 min on 16 vCPUs (AMD EPYC).", "BoltzTraP2, band interpolation and Boltzmann transport (40 atoms, 80 bands, 146 irreducible k-points): 10 s on 4 vCPUs (AMD EPYC).", "BoltzTraP2, band interpolation and search for valleys (40 atoms, 80 bands, 146 irreducible k-points): 3 s on 4 vCPUs (AMD EPYC).", "Together these used 15 vCPU-hours."]}}